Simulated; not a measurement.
{"formula": "K4BaV2S8", "space_group": "Ibam", "property": "orbital make-up of the electronic states", "method": {"name": "r²SCAN+rVV10, with Löwdin's projections of the states", "program": "our DFT code", "known_error": "In our tests on 61 crystals, our DFT code and VASP agreed within 0.05 eV on a centre and 1 point on a share nine times in ten, but another choice of orbitals often changes a share by 10 to 60% of itself, and typically moves a centre by 0.1 eV, or by 0.3 for an early metal's d and 0.7 for a metal's p."}, "notes": ["Our DFT code projects the states on free atoms' orbitals, made orthogonal by Löwdin's method, and our own script averages over energy, so counts and shares are approximate.", "A shell's centre is the mean energy of the middle 80% of its filled states, over all its element's atoms, and its marks are the means around their 10% and 90% points. Its count includes its share of the bonds, so a formally empty shell has one too.", "Energies are from the valence-band top, and states are counted down to −17 eV. A shell may have gaps between its marks, so its centre is a mean and needn't be a level. Weight in a distant band can pull a mark far out, and the centre too.", "The shares of the highest filled and the lowest empty state are means over any states that are degenerate with them. Those within 0.3 eV can differ, since a flatter band nearby can outweigh that state.", "The rest of the states lies in shells that aren't named, such as most elements' outer s, or in no orbital, as between the atoms. Most metals' empty p shells aren't projected on, so their neighbours' counts and shares take in part of that weight.", "The empty d shell of Ba is projected on for the shares, and not for the counts.", "The d shell of Ba is wide enough to take in part of the neighbours' states, so its weight in the filled states can be too high.", "These states are calculated without spin–orbit coupling, which would split Ba 5p.", "The remaining notes are on the crystal's structure and ground state.", "The gap in r²SCAN+rVV10 is typically 20 to 30% too narrow, by our tests."], "values": {"filled_shells": {"K 3p": {"electrons_per_atom": 6.0, "centre_eV": -13.02, "lower_mark_eV": -13.3, "upper_mark_eV": -12.7}, "Ba 5p": {"electrons_per_atom": 6.0, "centre_eV": -11.82, "lower_mark_eV": -12.6, "upper_mark_eV": -10.9}, "V 3d": {"electrons_per_atom": 3.7, "centre_eV": -2.32, "lower_mark_eV": null, "upper_mark_eV": -1.7}, "S 3p": {"electrons_per_atom": 4.8, "centre_eV": -1.78, "lower_mark_eV": -2.9, "upper_mark_eV": -0.4}}, "shares_within_0.3_eV_of_the_valence_band_top_percent": {"S 3p": 94, "V 3d": 2, "Ba 5d": 1, "the rest": 2}, "shares_within_0.3_eV_of_the_conduction_band_bottom_percent": {"V 3d": 68, "S 3p": 24, "Ba 5d": 1, "the rest": 7}, "shares_of_the_highest_filled_state_percent": {"S 3p": 95, "V 3d": 2, "Ba 5d": 1, "the rest": 3}, "shares_of_the_lowest_empty_state_percent": {"V 3d": 72, "S 3p": 19, "Ba 5d": 1, "the rest": 8}}, "structure": {"cell": {"a": 8.92, "b": 18.244, "c": 9.875}, "sites": [["K", "8g", 0, 0.2497, 0.25], ["K", "8j", 0.1261, 0.4245, 0], ["Ba", "4a", 0, 0, 0.25], ["V", "8j", 0.21, 0.135, 0], ["S", "8j", 0.025, 0.8919, 0], ["S", "8j", 0.2329, 0.2512, 0], ["S", "16k", 0.1899, 0.4113, 0.3224]], "relaxed_in": "r²SCAN+rVV10", "starting_structure": "a measured one from the Crystallography Open Database"}, "ground_state": {"method": "r²SCAN+rVV10", "program": "our DFT code", "energy_above_hull_meV_per_atom": 0, "magnetic_order": "none"}, "notes_on_the_results": {"notes": ["Part of V 3d lies far down, among the s bands, which pull its lower mark down to −5.3 eV, so that isn't given as a value.", "The highest energy at which K 3p holds most of the states is −12.79 eV, and the next band begins 0.05 eV above that. The highest energy at which Ba 5p holds most of the states is −11.84 eV, with no empty range between that and the next filled states."]}, "run_times": {"this_property": ["Our DFT code, r²SCAN+rVV10 single point with density of states, 2 runs (30 atoms, 3×3×3 k-mesh, 7×7×7 k-mesh for the density of states): 1.7 to 1.9 min each on 16 vCPUs (AMD EPYC).", "Of these, the runs added for the analysis of the shells (methods run: r²SCAN+rVV10) used 28 vCPU-minutes.", "Of these, the runs added for the analysis of the band edges (methods run: r²SCAN+rVV10) used 31 vCPU-minutes.", "A calculation may also rest on runs that weren't added for it."]}}